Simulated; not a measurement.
{"formula": "MnGeO3", "space_group": "Pbca", "property": "the elastic constants, and the bulk, shear and Young's moduli, in a hybrid", "method": {"name": "small strains in a hybrid, starting from the crystal as relaxed in HSEsol", "program": "dft", "run_in": "HSEsol", "as_run": ["The DFT code strained the relaxed crystal in HSEsol. Its stresses aren't corrected for its coarse k-mesh, since we make no such correction for a magnetic insulator."], "in_general": "The crystal is strained slightly along each independent direction, in the hybrid that relaxed it and its own magnetic order. Each cell's atoms are relaxed on a coarse k-mesh, and r²SCAN's change of stress on a fine one corrects for that, except in a magnetic or correlated insulator, or where a strain nearly closes r²SCAN's gap. The moduli are Hill's means at 0 K. The DFT code relaxes the crystal and each strained cell's atoms, and gives the stresses. Our own scripts combine them and fit the constants."}, "notes": ["The DFT code strained the relaxed crystal in HSEsol. Its stresses aren't corrected for its coarse k-mesh, since we make no such correction for a magnetic insulator."], "values": {"bulk_modulus_in_GPa": 103, "shear_modulus_in_GPa": 46, "Young's_modulus_in_GPa": 120}, "structure": {"cell": {"a": 5.434, "b": 19.149, "c": 9.202}, "sites": [["Mn", "8c", 0.1395, 0.1234, 0.1533], ["Mn", "8c", 0.149, 0.1225, 0.5139], ["Ge", "8c", 0.0381, 0.7291, 0.6574], ["Ge", "8c", 0.2015, 0.0277, 0.8369], ["O", "8c", 0.0247, 0.6809, 0.1609], ["O", "8c", 0.0455, 0.6898, 0.4903], ["O", "8c", 0.1108, 0.5549, 0.6871], ["O", "8c", 0.1776, 0.5689, 0.9849], ["O", "8c", 0.179, 0.1938, 0.7221], ["O", "8c", 0.1967, 0.5628, 0.3391]], "relaxed_in": "HSEsol", "starting_structure": "a calculated one from the Materials Project"}, "notes_on_the_results": {"notes": ["Elastic constants in GPa (atoms relaxed under strains of about 1%, x along a and y in the plane of a and b): C₁₁ = 175, C₁₂ = 80.0, C₁₃ = 63.2, C₂₂ = 180, C₂₃ = 83.4, C₃₃ = 132, C₄₄ = 49.5, C₅₅ = 48.2, C₆₆ = 48.0.", "A polycrystal, by Hill's mean: bulk modulus 103 GPa, shear modulus 45.9 GPa, Young's modulus 120 GPa, Poisson's ratio 0.31."]}, "run_times": {"this_calculation": ["HSEsol relaxation in a fixed cell for the elastic constants, 7 runs (80 atoms, 4 k-points, spin-polarised): from 36 min (2 steps) to 2.1 h (8 steps) on 32 vCPUs, summing to 7.2 h."]}}